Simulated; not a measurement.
{"formula": "C10H8CdCl2I2N2", "space_group": "P2_1/c", "property": "effective masses", "method": {"name": "r²SCAN+rVV10 without spin–orbit coupling or phonons, as the bare bands' conductivity masses, averaged over each edge's carriers at 300 K", "program": "The DFT code and BoltzTraP2 26.3.1"}, "notes": ["A carrier's mass is the harmonic mean over directions.", "The distance to the next band is the least at one k-point, among the states within 0.1 eV of the edge.", "Spin–orbit coupling on its heavy atoms can change the masses markedly.", "Values are capped at 50 mₑ. A heavier mass is only rough, and the interpolation's noise can make it far too light.", "Coordinates of k are in the reciprocal axes of the conventional cell.", "The remaining notes are on the crystal's structure and ground state.", "The gap in r²SCAN+rVV10 is typically 20 to 30% too narrow, by our tests."], "caution": "Some of these results are doubtful; see the notes after them.", "structure": {"cell": {"a": 4.112, "b": 15.01, "c": 11.999, "beta": 92.63}, "sites": [["N", "4e", 0.0082, 0.1587, 0.0443], ["H", "4e", -0.0307, 0.0894, 0.6127], ["H", "4e", 0.2345, 0.7032, 0.7555], ["H", "4e", 0.1952, 0.636, 0.3044], ["H", "4e", 0.2166, 0.1943, 0.897], ["Cd", "2a", 0, 0, 0], ["C", "4e", 0.1304, 0.7235, 0.8328], ["C", "4e", -0.0187, 0.16, 0.5942], ["C", "4e", 0.1108, 0.687, 0.36], ["C", "4e", 0.118, 0.2191, 0.9734], ["C", "4e", 0.1108, 0.1903, 0.4964], ["I", "4e", 0.5112, 0.5314, 0.6739], ["Cl", "4e", 0.2648, 0.1162, 0.4016]], "relaxed_in": "r²SCAN+rVV10", "starting_structure": "a measured one from the Crystallography Open Database"}, "values": {"electron_mass_mₑ": 7.7, "electron_masses_by_direction_mₑ": {"at 19° from a": 4.9, "at 19° from the normal to the ab plane": 7.4, "along b": 19}, "electron_density_of_states_mass_mₑ": 10, "effective_density_of_conduction_states_at_300_K_per_cm3": 7.9e+20, "conduction_bottom_at": "near k = (0.42, 0, −0.13)", "distance_to_the_next_conduction_band_eV": 0.0, "hole_mass_mₑ": 0.86, "hole_masses_by_direction_mₑ": {"along a": 0.29, "along b": "over 50", "normal to the ab plane": "over 50"}, "hole_density_of_states_mass_mₑ": 4.2, "effective_density_of_valence_states_at_300_K_per_cm3": 2.1e+20, "valence_top_at": "Γ", "distance_to_the_next_valence_band_eV": 0.0}, "ground_state": {"method": "r²SCAN+rVV10", "program": "dft", "energy_above_hull_meV_per_atom": 305, "magnetic_order": "none"}, "notes_on_the_results": {"notes": ["Holes, whose edge lies at Γ: 0.29 mₑ along a, 170 along b and 230 normal to the ab plane, with a harmonic mean of 0.86. Their density-of-states mass, with all bands and valleys, is 4.17 mₑ. At the edge's own wavevector, the next band lies 0.02 eV lower. Among the states within 0.1 eV of the edge, that vertical distance falls to zero.", "The remaining notes are on the crystal's structure and ground state.", "Its cell's c ends 8% shorter than in the measured structure from which it began. The calculation leaves out thermal and zero-point expansion."], "on_the_method": {"known_error": "We have no test on bands as narrow as its electrons', whose masses depend strongly on the functional, and whose real carriers often hop as small polarons, while in our tests the holes' masses of nine semiconductors were 13% off HSE06's."}}, "run_times": {"this_property": ["r²SCAN+rVV10 single point with band energies, 6 runs (50 atoms, 12 k-points): from 11 s (bands at 1 k-point) to 70 s (bands at 320 k-points) on 16 vCPUs (AMD EPYC), summing to 4.4 min.", "BoltzTraP2, band interpolation and Boltzmann transport (50 atoms, 6 bands, 461 irreducible k-points): 4 s on 4 vCPUs (AMD EPYC).", "Together these used 71 vCPU-minutes."]}}